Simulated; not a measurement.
{"formula": "Ba2V3HP6O22", "space_group": "P-1", "property": "band gap", "method": {"name": "HSE06, without phonons or spin–orbit coupling", "program": "dft", "known_error": "In our tests on seven magnetic oxides of Ti or V, HSE06's gap was 0.9 to 2.2 eV wider than the measured one."}, "notes": ["The least direct gap is taken within one spin.", "Excitations within a partly filled d shell can absorb light far below this gap.", "Coordinates of k are in the reciprocal axes of the conventional cell.", "The remaining notes are on the crystal's structure and ground state.", "r²SCAN+U can choose the wrong magnetic order, or give one to a crystal that really has none."], "caution": "The crystal's structure or ground state is in some doubt; see the notes after the results.", "structure": {"cell": {"a": 4.846, "b": 7.946, "c": 11.333, "alpha": 88.58, "beta": 89.42, "gamma": 87.16}, "sites": [["Ba", "2i", 0.2688, 0.9942, 0.3229], ["V", "1a", 0, 0, 0], ["V", "2i", 0.2815, 0.5051, 0.297], ["H", "1h", 0.5, 0.5, 0.5], ["P", "2i", 0.1813, 0.7052, 0.5507], ["P", "2i", 0.234, 0.3031, 0.8424], ["P", "2i", 0.4747, 0.2427, 0.0746], ["O", "2i", 0.0134, 0.436, 0.8102], ["O", "2i", 0.0799, 0.3194, 0.3743], ["O", "2i", 0.1349, 0.1235, 0.8465], ["O", "2i", 0.1313, 0.6811, 0.4188], ["O", "2i", 0.2319, 0.7981, 0.9652], ["O", "2i", 0.2718, 0.8838, 0.5702], ["O", "2i", 0.3067, 0.0845, 0.0922], ["O", "2i", 0.3247, 0.3532, 0.9718], ["O", "2i", 0.4095, 0.5659, 0.5863], ["O", "2i", 0.4628, 0.3403, 0.1862], ["O", "2i", 0.4901, 0.307, 0.7619]], "relaxed_in": "r²SCAN+U (U = 1 eV on V)", "starting_structure": "a calculated one from the Materials Project"}, "values": {"band_gap_eV": 3.14, "gap_type": "indirect, but nearly direct", "valence_top_at": "zone-boundary point k = (0.5, 0, 0.5)", "conduction_bottom_at": "Γ", "least_direct_gap_eV": 3.17, "least_direct_gap_at": "zone-boundary point k = (0.5, 0, 0.5)", "sizes_of_the_largest_moments_within_atomic_spheres_μB": {"V": 1.54}}, "ground_state": {"method": "r²SCAN+U", "program": "dft", "energy_above_hull_meV_per_atom": 0, "band_gap_eV": 1.51, "magnetic_order": "ferromagnetic", "kind_of_order_is_decided_in_this_method": false}, "notes_on_the_results": {"notes": ["Both edges belong to the majority spin.", "The remaining notes are on the crystal's structure and ground state.", "The magnetic order is undecided, since the lowest states are too close to rank with confidence."]}, "run_times": {"this_property": ["HSE06 single point with band energies (34 atoms, 20 k-points, bands at 6 k-points, spin-polarised): 1.8 min on 16 vCPUs (AMD EPYC)."]}}